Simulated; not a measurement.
{"formula": "RbOsH2Cl8", "space_group": "P-1", "property": "altermagnetism and spin splitting", "method": {"name": "r²SCAN+rVV10", "program": "dft", "known_error": "Its classing of a given order agreed with a second analysis for all 137 antiferromagnets in our tests, so it is as sure as the calculated order and structure."}, "notes": ["The values leave out spin–orbit coupling.", "The remaining notes are on the crystal's structure and ground state.", "Without a U, the gap in r²SCAN+rVV10 of a compound with moments on an open d shell can be several times too narrow.", "With spin–orbit coupling a gap in r²SCAN+rVV10 is usually too narrow, so it needn't be nearer the real one than the gap without.", "The magnetic orders were compared without spin–orbit coupling, which is strong on Os, and can change which is lowest.", "r²SCAN+rVV10 can choose the wrong magnetic order, or give one to a crystal that really has none."], "caution": "The crystal's structure or ground state is in some doubt; see the notes after the results.", "structure": {"cell": {"a": 6.077, "b": 7.825, "c": 6.203, "alpha": 74.03, "beta": 81.41, "gamma": 82.26}, "sites": [["Rb", "1a", 0, 0, 0], ["Os", "1g", 0, 0.5, 0.5], ["H", "2i", 0.3892, 0.2775, 0.1823], ["Cl", "2i", 0.1071, 0.76, 0.5415], ["Cl", "2i", 0.2096, 0.5476, 0.1472], ["Cl", "2i", 0.3044, 0.3418, 0.6658], ["Cl", "2i", 0.4506, 0.1071, 0.2152]], "relaxed_in": "r²SCAN+rVV10", "starting_structure": "a calculated one from the Alexandria database"}, "values": {"is_altermagnet": false, "largest_spin_moment_within_a_sphere_μB": 1.6}, "ground_state": {"method": "r²SCAN+rVV10", "program": "dft", "energy_above_hull_meV_per_atom": 10, "magnetic_order": "antiferromagnetic"}, "notes_on_the_results": {"notes": ["In the calculated order, spins are opposed in all of the Os–Os pairs at 6.08 Å and in all at 6.20 Å. The real crystal's pattern can be another.", "It isn't an altermagnet, since a translation takes one spin's atoms to the other's, which makes the two spins' bands the same at every k-point. None of the orders that were searched is one.", "The remaining notes are on the crystal's structure and ground state.", "The crystal's relaxation moved far from the starting structure.", "The crystal's strongest bonds, judged by their lengths, formed layers before its relaxation, and now form a three-dimensional network."]}}